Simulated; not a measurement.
{"formula": "K2InP2S7", "space_group": "C2/m", "property": "refractive index and optical absorption", "method": {"name": "r²SCAN+rVV10 by independent particles, moved to HSE06's gap, without excitons, local fields, phonons or spin–orbit coupling", "program": "dft", "known_error": "In our tests on 54 crystals with direct gaps over 1.2 eV, it missed the refractive index measured below the gap by 3% on average, while Abbe numbers were about a quarter too high, and absorption near the edge was often only half the measured."}, "notes": ["Local fields, which are strong in a molecule or a molecular ion, would lower the index most along its bonds, and can halve the birefringence.", "The onsets share the error of HSE06's gap. In our tests on 150 semiconductors to which it gave 1 to 4 eV, HSE06 missed the measured gap by 0.3 eV on average, and was up to about 1 eV too narrow in ionic ones.", "The remaining notes are on the crystal's structure and ground state.", "The gap in r²SCAN+rVV10 is typically 20 to 30% too narrow, by our tests."], "structure": {"cell": {"a": 14.069, "b": 10.632, "c": 8.605, "beta": 109.15}, "sites": [["K", "8j", 0.1713, 0.2157, 0.6592], ["In", "4g", 0, 0.3116, 0], ["P", "4i", 0.0625, 0, 0.9419], ["P", "4i", 0.3893, 0, 0.6801], ["S", "4i", 0.006, 0, 0.6989], ["S", "4i", 0.267, 0, 0.4805], ["S", "4i", 0.3575, 0, 0.9032], ["S", "8j", 0.029, 0.3378, 0.3077], ["S", "8j", 0.1467, 0.1563, 0.0374]], "relaxed_in": "r²SCAN+rVV10", "starting_structure": "a measured one from the Crystallography Open Database"}, "values": {"refractive_index_at_long_wavelengths": 2.15, "electronic_permittivity": 4.6, "refractive_index_at_589_nm": 2.24, "refractive_index_at_589_nm_by_polarisation": {"at 16° from a": 2.12, "along b": 2.29, "at 35° from c": 2.29}, "birefringence_at_long_wavelengths": 0.147, "birefringence_at_589_nm": 0.167, "abbe_number": 17, "onset_of_direct_absorption_at_1_per_μm_eV": 3.22, "onset_above_band_gap_eV": 0.21, "onset_of_direct_absorption_at_10_per_μm_eV": 4.13, "direct_absorption_at_589_nm_per_μm": 0, "efficiency_of_an_ideal_solar_cell_0.5_μm_thick_by_direct_absorption_percent": 2.5}, "ground_state": {"method": "r²SCAN+rVV10", "program": "dft", "energy_above_hull_meV_per_atom": 0, "magnetic_order": "none"}, "notes_on_the_results": {"notes": ["Every transition is moved up by 0.68 eV, which makes the least direct gap 3.00 eV, as in HSE06. That is also its band gap.", "The transition across r²SCAN+rVV10's least direct gap, at Γ, is forbidden or nearly so: its Kane energy 2|p|²/m is under 0.01 eV. The first transition at that point whose mean Kane energy is 1 eV or more lies 1.99 eV higher.", "Some polarisation reaches 1 per μm at 3.14 eV, and at 3.47 eV all of them do, a spread of 0.34 eV. The first polarisation lies along b and the last nearly perpendicular to the bc plane, 90° apart.", "Up to 10 eV, the mean ε₂, smoothed, has peaks of 6.7 at 5.9 eV and 7.3 at 8.2 eV.", "Sunlight (AM1.5G) offers 1.8 mA/cm² above the band gap of 3.00 eV, of which a film 500 nm thick on a mirror, with no reflection at its front, absorbs 1.0. With only the radiative loss of a perfect absorber with that gap, a film's efficiency would be 2.5%."]}, "run_times": {"this_property": ["HSE06 single point with band energies (24 atoms, 18 k-points, bands at 6 k-points): 37 s on 32 vCPUs (AMD EPYC).", "r²SCAN+rVV10 single point with independent-particle optics, 2 runs (24 atoms, 30 k-points): 22 s (1 k-point for the optics, 42 empty bands) and 4.8 min (110 empty bands) on 16 vCPUs (AMD EPYC).", "Together these used 1.7 vCPU-hours."]}}